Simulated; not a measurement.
{"formula": "BaTa2O6", "space_group": "C2/m", "property": "relaxed structure and formation energy", "method": {"name": "r²SCAN", "program": "dft", "known_error": "On oxides and halides in our tests, it missed measured formation enthalpies by 0.07 eV per atom and volumes by 1% on average. Its competing phases and elements may have used one too. Put on one zero, their energies agreed within 0.13 meV per atom in nine of ten, but about one magnetic run in fifty ended in another state."}, "notes": ["A learned potential took the relaxation's first steps, and DFT finished it. No distortion of lower symmetry was looked for, except any that an order of spins or orbitals brings, so the crystal may be unstable against one.", "The values with spin–orbit coupling rest on a further run, with no atom moved. All the others leave it out.", "The hull is built from a list of measured and predicted phases of these elements, in the same method. Most of those were relaxed by a learned potential and then loosely by DFT, which in a few left the potential's cell as it was.", "In our tests the cohesive energies of 22 transition metals missed by 0.4 eV per atom on average, and a compound carries its elements' errors in proportion.", "A label such as O1 counts that element's sites, in the structure's order.", "The formation energy is relative to bcc Ba, bcc Ta and O₂ molecules.", "In a wide-gap oxide of Ti, V, Nb, Ta, Mo or W, the gap in r²SCAN is typically 0 to 15% below the measured edge of absorption, by our tests."], "values": {"formation_energy_eV_per_atom": -3.218, "energy_above_hull_meV_per_atom": 66, "cohesive_energy_eV_per_atom": 7.11, "band_gap_eV": 4.51, "gap_is_direct": false, "least_direct_gap_eV": 4.63, "density_g_per_cm3": 7.01, "volume_Å3_per_atom": 15.67, "magnetic_order": "none", "formation_energy_with_spin_orbit_eV_per_atom": -3.214, "band_gap_with_spin_orbit_eV": 4.49, "least_direct_gap_with_spin_orbit_eV": 4.61, "dimensions_of_bonding": 3, "is_polar": false, "nearest_neighbours_Å": {"Ta–O": 1.82, "Ba–O": 2.67}, "neighbours": {"Ba": "6 O at 2.67 Å [BaO₆ octahedron, angles 80 to 100°]", "Ta": "6 O at 1.82 to 2.21 Å [TaO₆ octahedron, uneven bonds, angles 75 to 103°]", "O1": "2 Ta at 1.86 and 2.21 Å (104° apart) and 1 Ba at 2.67 Å", "O2": "3 Ta (2 at 2.02 and 1 at 2.19 Å)", "O3": "1 Ta at 1.82 Å and 2 Ba at 2.67 Å"}, "shortest_distances_of_other_pairs_Å": {"Ta–Ta": 3.2, "Ba–Ba": 3.9}, "lowest_mixture_of_other_formulas": [{"formula": "BaTa4O11", "space_group": "R32", "share_of_atoms": 0.667, "formation_energy_eV_per_atom": -3.197, "structure_is_by_analogy": true}, {"formula": "Ba5Ta4O15", "space_group": "P-3m1", "share_of_atoms": 0.333, "formation_energy_eV_per_atom": -3.315, "structure_is_from": "the Materials Project"}], "energy_above_that_mixture_meV_per_atom": 19}, "measured": ["Measured on BaTa2O6 (orthorhombic): band gap 4.1 eV.", "Measured on BaTa2O6 (tetragonal, P4/mbm): band gap 3.8 eV.", "Measured on BaTa2O6 (hexagonal, P6/mmm): density 7.65 g/cm³ (experimental density)."], "structure": {"cell": {"a": 9.926, "b": 3.901, "c": 7.873, "beta": 112.29}, "sites": [["Ba", "2a", 0, 0, 0], ["Ta", "4i", 0.1729, 0, 0.6098], ["O", "4i", 0.0061, 0, 0.6636], ["O", "4i", 0.3028, 0, 0.4394], ["O", "4i", 0.3097, 0, 0.8426]], "relaxed_in": "r²SCAN", "before_relaxation": {"source": "a calculated one from the Alexandria database", "space_group": "C2/m", "cell": {"a": 10.104, "b": 3.937, "c": 7.963, "beta": 112.89}, "sites": [["Ba", "2a", 0, 0, 0], ["Ta", "4i", 0.1729, 0, 0.6084], ["O", "4i", 0.0088, 0, 0.6645], ["O", "4i", 0.3023, 0, 0.44], ["O", "4i", 0.3111, 0, 0.8417]]}}, "notes_on_the_results": {"notes": ["Through its 6 O, Ba shares edges with 2 Ba, and corners with 8 Ta. Through its 6 O, Ta shares edges with 3 Ta, and corners with 4 Ba and 2 Ta (Ta–O–Ta 150°).", "The crystal lies 66 meV per atom above another structure of this formula, one built by analogy with a form of BaNb₂O₆, in space group Pbam. That structure has a formation energy of −3.283 eV per atom and 13.9 Å³ per atom, and is listed with 18 atoms in its primitive cell. On its own mesh of k-points, that structure's gap is 3.5 eV in r²SCAN.", "No moments survive from a start with parallel spins.", "The band gap is indirect, from the zone-boundary point k = (0.5, 0.5, 0) to the zone-boundary point k = (1, 0, 0). The least direct gap lies at the zone-boundary point k = (1, 0, 0). Here k is in the reciprocal axes of the conventional cell."]}, "run_times": {"relaxation_and_ground_state": ["The learned potential PET-MAD, first guess at the structure, which DFT may not use (9 atoms): 10 s on 4 vCPUs (Intel Xeon).", "r²SCAN single point, 3 runs (9 atoms): from 8 s (50 k-points) to 16 s (288 k-points) on 4 vCPUs (AMD EPYC), summing to 37 s.", "r²SCAN relaxation (9 atoms, 72 k-points, 6 steps): 15 s on 4 vCPUs (AMD EPYC).", "r²SCAN single point with band energies, 2 runs (9 atoms, 72 k-points): 8 s (bands at 12 k-points) and 19 s (bands at 125 k-points) on 4 vCPUs (AMD EPYC).", "r²SCAN+SOC single point with band energies (9 atoms, 50 k-points, bands at 11 k-points): 5 s on 16 vCPUs (AMD EPYC).", "Together these used 7.3 vCPU-minutes."]}}